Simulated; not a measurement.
{"formula": "SrLaFeVO6", "space_group": "P1", "property": "orbital make-up of the electronic states", "method": {"name": "r²SCAN+U (U = 2.5 eV on Fe and 1 eV on V), with Löwdin's projections of the states", "program": "our DFT code", "known_error": "In our tests on eleven compounds of Cr to Ni, VASP's U, which acts on other orbitals than our DFT code's, gave the d states 1 to 9 points more of the valence edge, in one made the lowest empty state another band's, and moved the d states' centre up by up to 0.4 eV and the anion's p down by up to 0.6 in the five where those were compared, while another choice of orbitals often changes a share by 10 to 60% of itself."}, "notes": ["Our DFT code projects the states on free atoms' orbitals, made orthogonal by Löwdin's method, and our own script averages over energy, so counts and shares are approximate.", "A shell's centre is the mean energy of the middle 80% of its filled states, over all its element's atoms, and its marks are the means around their 10% and 90% points. Its count includes its share of the bonds, so a formally empty shell has one too.", "What a shell has below the lowest energy that is counted, as in the 2s bands of N, O and F, is left out, so its count can be short.", "Energies are from the valence-band top, and states are counted down to −12 eV. A shell may have gaps between its marks, so its centre is a mean and needn't be a level. Weight in a distant band can pull a mark far out, and the centre too.", "The U lowers the filled states of the shell that it acts on and raises the empty ones, so these figures depend on its size.", "The shares of the highest filled and the lowest empty state are means over any states that are degenerate with them. Those within 0.3 eV can differ, since a flatter band nearby can outweigh that state.", "The rest of the states lies in shells that aren't named, such as most elements' outer s, or in no orbital, as between the atoms. Most metals' empty p shells aren't projected on, so their neighbours' counts and shares take in part of that weight.", "The empty d shell of Sr is projected on for the shares, and not for the counts.", "The d shells of Sr and La are wide enough to take in part of the neighbours' states, so their weight in the filled states can be too high.", "The f shell of La is empty in the free atom, so its count is mixed in from other states, and its weight in the filled states depends much on the projection.", "The remaining notes are on the crystal's structure and ground state.", "In our tests on oxides, the gap in r²SCAN with a U missed measured ones by 0.5 eV on average, and was about as often too wide as too narrow.", "r²SCAN+U can choose the wrong magnetic order, or give one to a crystal that really has none.", "With a U, an order of the d orbitals can distort a crystal far more than it really does."], "caution": "The crystal's structure or ground state is in some doubt; see the notes after the results.", "structure": {"cell": {"a": 5.489, "b": 5.523, "c": 12.349, "alpha": 102.62, "beta": 102.44, "gamma": 91.4}, "sites": [["Sr", "1a", 0, 0, 0], ["Sr", "1a", 0.3182, 0.3299, 0.6659], ["Sr", "1a", 0.6774, 0.6669, 0.3319], ["La", "1a", 0.1796, 0.1629, 0.3323], ["La", "1a", 0.4976, 0.4984, 0.9984], ["La", "1a", 0.806, 0.8233, 0.6659], ["Fe", "1a", 0.2461, 0.747, 0.5001], ["Fe", "1a", 0.4094, 0.9124, 0.8323], ["Fe", "1a", 0.587, 0.0825, 0.1655], ["V", "1a", 0.0871, 0.5816, 0.1659], ["V", "1a", 0.7487, 0.2454, 0.4977], ["V", "1a", 0.914, 0.4121, 0.8334], ["O", "1a", 0.005, 0.5494, 0.9991], ["O", "1a", 0.0105, 0.0148, 0.4787], ["O", "1a", 0.1198, 0.6632, 0.8106], ["O", "1a", 0.1569, 0.5984, 0.3304], ["O", "1a", 0.1931, 0.1992, 0.8525], ["O", "1a", 0.3145, 0.3197, 0.1481], ["O", "1a", 0.3436, 0.8235, 0.1864], ["O", "1a", 0.3455, 0.8784, 0.6659], ["O", "1a", 0.4916, 0.9352, 0.9997], ["O", "1a", 0.4932, 0.4892, 0.5169], ["O", "1a", 0.5142, 0.9839, 0.4799], ["O", "1a", 0.6429, 0.6407, 0.8157], ["O", "1a", 0.6635, 0.2165, 0.3348], ["O", "1a", 0.6964, 0.1755, 0.8532], ["O", "1a", 0.815, 0.3518, 0.144], ["O", "1a", 0.8316, 0.2637, 0.6665], ["O", "1a", 0.8653, 0.8608, 0.1855], ["O", "1a", 0.9753, 0.5204, 0.5218]], "relaxed_in": "r²SCAN+U (U = 2.5 eV on Fe and 1 eV on V)", "starting_structure": "a calculated one from the Materials Project"}, "values": {"filled_shells": {"La 5d": {"electrons_per_atom": 1.2, "centre_eV": -4.03, "lower_mark_eV": -5.8, "upper_mark_eV": -2.3}, "La 4f": {"electrons_per_atom": 0.2, "centre_eV": -3.07, "lower_mark_eV": -5.1, "upper_mark_eV": -1.8}, "Fe 3d": {"electrons_per_atom": 5.6, "centre_eV": -6.58, "lower_mark_eV": -7.7, "upper_mark_eV": -2.6}, "V 3d": {"electrons_per_atom": 2.9, "centre_eV": -3.75, "lower_mark_eV": -5.8, "upper_mark_eV": -0.2}, "O 2p": {"electrons_per_atom": 5.0, "centre_eV": -3.53, "lower_mark_eV": -5.7, "upper_mark_eV": -1.8}}, "shares_within_0.3_eV_of_the_valence_band_top_percent": {"V 3d": 63, "O 2p": 30, "Fe 3d": 2, "La 5d": 2, "Sr 4d": 1, "La 4f": 1, "the rest": 2}, "shares_within_0.3_eV_of_the_conduction_band_bottom_percent": {"V 3d": 63, "Fe 3d": 17, "O 2p": 14, "La 5d": 2, "La 4f": 1, "Sr 4d": 1, "the rest": 2}, "shares_of_the_highest_filled_state_percent": {"V 3d": 62, "O 2p": 32, "Fe 3d": 2, "La 5d": 2, "Sr 4d": 1, "La 4f": 1, "the rest": 2}, "shares_of_the_lowest_empty_state_percent": {"V 3d": 58, "Fe 3d": 25, "O 2p": 11, "La 5d": 3, "Sr 4d": 1, "the rest": 1}}, "ground_state": {"method": "r²SCAN+U", "program": "our DFT code", "energy_above_hull_meV_per_atom": 34, "magnetic_order": "antiferromagnetic"}, "notes_on_the_results": {"notes": ["The remaining notes are on the crystal's structure and ground state.", "The crystal's relaxation began in space group I-4m2 with 30 atoms in the primitive cell, and didn't keep that symmetry.", "The lowest calculated mixture of competing phases rests on the fitted energy of Fe, with which that metal's compounds are usually off by 0.1 eV for each of its atoms, and seldom by over 0.3. Alloys and other metal-rich compounds of Fe are left out in r²SCAN+U, and one of them might lower the mixture.", "The electrons with a U may settle in several states, and this is the lowest that a search found in this cell."]}, "run_times": {"this_property": ["Our DFT code, r²SCAN+U single point with density of states, 2 runs (60 atoms, 48 k-points, 320-point k-mesh for the density of states, spin-polarised): 29 to 30 min each on 16 vCPUs (AMD EPYC).", "Of these, the runs added for the analysis of the shells (methods run: r²SCAN+U) used 8.0 vCPU-hours.", "Of these, the runs added for the analysis of the band edges (methods run: r²SCAN+U) used 7.8 vCPU-hours.", "A calculation may also rest on runs that weren't added for it."]}}